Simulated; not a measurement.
{"formula": "LaSb", "space_group": "Fm-3m", "property": "relaxed structure and ground state", "method": {"name": "RPBE", "program": "dft", "in_general": "The crystal is relaxed with density functional theory in a plane-wave PAW code, using RPBE, a GGA functional, with spin. DFT starts from a learned potential's guess (PET-MAD or PET-OMat) where that lies near the starting structure, and from the starting structure too where the guess goes far. A few collinear magnetic orders are tried wherever a moment survives, and the relaxation keeps the starting symmetry unless such an order lowers it. All this is at 0 K, for perfectly ordered crystals, without zero-point energy, spin–orbit coupling, a Hubbard U or long-range dispersion forces."}, "values": {"volume_Å3_per_atom": 36.13, "density_g_per_cm3": 5.99, "formation_energy_eV_per_atom": -1.285, "band_gap_eV": 0.0, "magnetic_order": "none"}, "structure": {"cell": {"a": 6.612}, "sites": [["La", "4a", 0, 0, 0], ["Sb", "4b", 0.5, 0.5, 0.5]], "relaxed_in": "RPBE", "starting_structure": "a measured one from the Crystallography Open Database", "before_relaxation": {"space_group": "Fm-3m", "cell": {"a": 6.49}, "sites": [["La", "4a", 0, 0, 0], ["Sb", "4b", 0.5, 0.5, 0.5]]}}, "measured": ["Measured at an unlisted temperature: a = 6.490 Å (Abdusalyamova et al., Journal of the Less-Common Metals 166, 221, 1990; COD 1537613). The relaxed volume is 5.8% larger."], "notes_on_the_results": {"notes": ["Relaxed LaSb: space group Fm-3m, 2 atoms in the primitive cell, 36.13 Å³ per atom, 5.99 g/cm³", "Neighbours: La has 6 Sb at 3.31 Å [octahedron]. Sb has 6 La at 3.31 Å [octahedron].", "Formation energy: −1.285 eV per atom, from double hcp La (space group P6_3/mmc) and rhombohedral Sb (space group R-3m).", "Magnetism: no moments. No lower state came from starting with parallel spins.", "Band gap (RPBE): none, as the valence and conduction bands overlap, by at least 0.26 eV. The density of states at the Fermi level, averaged over about 0.1 eV, is 0.10 per eV per atom."]}, "run_times": {"this_calculation": ["RPBE single point, 4 runs (2 atoms): from 1 s (5×5×5 k-mesh, spin-polarised) to 2 s (9×9×9 k-mesh, spin-polarised, light settings) on 4 vCPUs (AMD EPYC), summing to 6 s.", "RPBE relaxation, 2 runs (2 atoms): 6 s (11×11×11 k-mesh, 5 steps) and 6 s (14×14×14 k-mesh, 3 steps) on 4 vCPUs (AMD EPYC).", "RPBE single point with band energies, 3 runs (2 atoms, 9×9×9 k-mesh): from 1 s (bands at 5 k-points) to 3 s (bands at 332 k-points) on 4 vCPUs (AMD EPYC), summing to 6 s.", "Together these used 96 vCPU-seconds."]}}